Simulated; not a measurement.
{"formula": "CsRb2SbCl6", "space_group": "R3", "property": "refractive index and optical absorption", "method": {"name": "r²SCAN+rVV10 by independent particles, moved to HSE06's gap, without excitons, local fields, phonons or spin–orbit coupling", "program": "dft", "known_error": "In our tests on 54 crystals with direct gaps over 1.2 eV, it missed the refractive index measured below the gap by 3% on average, while Abbe numbers were about a quarter too high, and absorption near the edge was often only half the measured."}, "notes": ["The onsets rest on HSE06's gap, which is too narrow in such halides, and leave out excitons, which lower a real edge and so take back part of that error. In our tests on five, that gap lay from 1.5 eV under the measured edge of absorption to 0.3 above it.", "Coordinates of k are in the reciprocal axes of the conventional cell.", "The remaining notes are on the crystal's structure and ground state.", "The gap of a halide in r²SCAN+rVV10 is typically 25 to 35% too narrow, by our tests.", "With spin–orbit coupling a gap in r²SCAN+rVV10 is usually too narrow, so it needn't be nearer the real one than the gap without."], "caution": "Some of these results are doubtful; see the notes after them.", "structure": {"cell": {"a": 8.091, "c": 19.445}, "sites": [["Cs", "3a", 0, 0, 0], ["Rb", "3a", 0, 0, 0.2185], ["Rb", "3a", 0, 0, 0.7338], ["Sb", "3a", 0, 0, 0.5137], ["Cl", "9b", 0.0084, 0.7518, 0.5968], ["Cl", "9b", 0.0624, 0.3536, 0.1111]], "relaxed_in": "r²SCAN+rVV10", "starting_structure": "a calculated one from the Alexandria database"}, "values": {"refractive_index_at_long_wavelengths": 1.73, "electronic_permittivity": 3.01, "refractive_index_at_589_nm": 1.78, "refractive_index_at_589_nm_by_polarisation": {"across c": 1.79, "along c": 1.77}, "birefringence_at_long_wavelengths": 0.022, "birefringence_at_589_nm": 0.025, "abbe_number": 20, "onset_of_direct_absorption_at_1_per_μm_eV": 4.54, "onset_above_band_gap_eV": 0.01, "onset_of_direct_absorption_at_10_per_μm_eV": 4.57, "direct_absorption_at_589_nm_per_μm": 0, "efficiency_of_an_ideal_solar_cell_0.5_μm_thick_by_direct_absorption_percent": 0.0}, "ground_state": {"method": "r²SCAN+rVV10", "program": "dft", "energy_above_hull_meV_per_atom": 61, "magnetic_order": "none"}, "notes_on_the_results": {"notes": ["Every transition is moved up by 0.58 eV, which makes the least direct gap 4.54 eV, as in HSE06. That is also its band gap, to within 0.02 eV.", "The transition across r²SCAN+rVV10's least direct gap, at the zone-boundary point k = (0, 0, 1.5), is allowed: its Kane energy 2|p|²/m is 1.30 eV, as a mean over polarisations (0.00 across c and 3.9 along c).", "The polarisations' onsets lie close together: their spread, from where one reaches 1 per μm to where all do, is 0.01 eV.", "Up to 12 eV, the mean ε₂, smoothed by 0.1 eV, has 6 peaks, of which the lowest in energy and the most prominent are 7.1 at 4.8 eV, 1.8 at 6.1 eV, 8.0 at 6.7 eV and 2.6 at 10.9 eV.", "Spin–orbit coupling, which is left out, narrows the least direct gap by 0.31 eV, and may move the onsets by as much."]}, "run_times": {"this_property": ["HSE06 single point with band energies (10 atoms, 16 k-points, bands at 3 k-points): 26 s on 16 vCPUs (Intel Xeon).", "r²SCAN+rVV10 single point with independent-particle optics (10 atoms, 4×4×4 k-mesh, 105 bands, k·p interpolation between the k-points): 49 s on 4 vCPUs (Intel Xeon).", "r²SCAN+rVV10 single point with independent-particle optics (10 atoms, 4×4×4 k-mesh, 1 k-point for the optics, 30 empty bands): 74 s on 4 vCPUs (Intel Xeon).", "Together these used 15 vCPU-minutes."]}}